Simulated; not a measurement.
{"film": "amorphous In–Ga–Zn oxide (In:Ga:Zn = 2:1:3)", "defect": "one added H", "method": "Plane-wave PAW DFT in VASP 6.6.1, with the potentials In_d, Ga_d_GW, Zn, O and H, at 450 eV, in a periodic amorphous cell of about 72 metal atoms, made self-consistent at the one k-point (¼, ¼, ¼). Each run begins with a rough one in PBEsol, which in a charged cell gives a BRMIX warning, as it starts from neutral atoms. Every run is a single point at a structure that r²SCAN relaxed in our DFT code, in a cell that a learned potential had quenched. A defect's structure is a minimum from a search about one site. It needn't be the lowest there, nor its charge the stable one. The cell has one defect for about 100 O, and a uniform background cancels any charge. Its O are matched to the perfect film's by the least movement, which also names any vacant site, and a distance from the defect is from the nearest of that site and its H. r²SCAN and LAK are meta-GGAs, and HSE06 is a screened hybrid. A quadrupole coupling, as NMR sees it, is C_Q = eQV_zz/h, where V_zz is the largest principal value in size of the electric field gradient at the nucleus, with the atoms at rest and no spin. η is that tensor's asymmetry, from 0 to 1, and near 1 the sign of C_Q means little. Q is 2.85783 for ²H, −25.58 for ¹⁷O, 772 for ¹¹⁵In, 107 for ⁷¹Ga and 122 for ⁶⁷Zn, in mb (Pyykkö, Mol. Phys. 116, 1328, 2018), the last good to 8%. The cores are frozen, so their polarisation is left out. The atoms described are any H, any hydroxyl's O, the nearest metal to any H on metal and, where electrons are trapped, the nearby metal or pair of metals whose spheres gain most s electrons in r²SCAN. Beside an H, those must also match the metals that hold the electrons in our DFT code. If that leaves no O or no metal, the most changed one is added, which is that within 4 Å whose 1s level the defect moves most, up or down. In, Ga and Zn count as bonded to O within 2.65, 2.35 and 2.5 Å, and to H within 2.45, 2.2 and 2.25, and H to O within 1.3.", "film's_making": "The film is modelled by 7 cubic, periodic and stoichiometric cells of 162 atoms, with no surface and no hydrogen of their own. A learned potential cooled each from a melt, at 10 K/ps from 1,900 to 700 K, at no pressure. 3 more of this film's cells were dropped for beginning to crystallise. r²SCAN relaxed the cells to zero pressure, though a cube keeps a shear stress of about 1 GPa, and aged them: it put a vacancy (neutral, and +2) or a proton at each O, or a hydride beside each metal atom, relaxed, undid that and relaxed again, and kept any form that was over 0.04 eV lower with no O–O or metal–metal bond. A wider search can still find lower ones. A sputtered or ALD film isn't made so, and its structure may differ.", "known_errors": "Against PySCF's r²SCAN with all electrons in 11 small molecules, the gradients at In, Ga and Zn were on average 10 to 12% too small with the usual potentials, and 2 to 4% with semicore ones, which free the next s and p shells. With either they were about 4% too small at O, and 3% too large at H. In four cells of amorphous InGaZnO₄, semicore potentials raised In's by 10%, Ga's by 9% and Zn's by 4%. No value here is corrected for that. In five defects' cells with the usual potentials, a cutoff of 600 eV or four k-points moved an element's in r²SCAN by under 1% on average. No larger cell was tried, and no second code has repeated a film.", "lab_check": "Against seven measured couplings of Zn, Ga and O in crystalline oxides and hydroxides, r²SCAN's median miss was 20%, which misses our bar of 15%, LAK's 20% and HSE06's 18%. r²SCAN's were 20 to 26% too small at three Ga, 43% at the one Zn, and up to 17% too large at three O. With semicore potentials, which we tried afterwards, its median miss was 18%. We found none at In or H, or in a film.", "series": "Quadrupole couplings: added H atoms in amorphous In–Ga–Zn oxide (In:Ga:Zn = 2:1:3)", "cell": {"name": "cell 4, site 109", "atoms_with_no_defect": "In24 Ga12 Zn36 O90", "side_Å": 12.63, "film's_density_g/cm³": 6.06}, "charge": "−1", "hydrogen_is": "a hydroxyl", "atoms_within_4_Å_of_the_defect_or_described_below,_by_their_numbers_in_this_cell,_xyz_in_Å": "H 162: 0.00 0.00 0.00; O 109: 0.49 0.16 -0.84; O 89: -1.06 -0.42 1.37; Zn 36: 0.77 -0.59 2.15; Ga 30: 0.03 1.97 -1.41; Zn 47: -1.33 -0.69 -1.93; Zn 55: 2.49 -0.10 -0.96; O 151: -1.70 1.43 -1.72; O 122: 1.18 1.39 2.18; O 76: 1.08 -2.42 1.33; Ga 35: -2.03 0.95 2.10; O 102: -1.02 -2.60 -1.47; Zn 50: 0.39 -3.20 -0.27; O 157: -1.42 2.55 1.43; Zn 70: -2.16 -1.98 1.42; O 114: 0.80 3.16 -0.29; Ga 29: 0.40 2.91 1.48; O 91: 3.51 -1.19 0.22; O 136: 3.20 1.69 -1.25; O 127: -0.61 -0.58 -3.77; O 82: 0.70 2.31 -3.10; In 16: 2.01 -1.30 4.29", "about_this_form": ["In r²SCAN this form's highest filled level lies over the conduction edge or within 0.3 eV of it, so in a larger cell the band may take its electrons.", "Its H is bonded as at charge +1, and metals nearby trap the two further electrons. Except in Ga-rich films with no In, such forms nearly always lie over their site's form at +1 in HSE06, even with the Fermi level at the conduction edge."], "nuclei": [{"nucleus": "²H of atom 162", "is": "a hydroxyl's H", "neighbours_(and_how_many_O_each_metal_has)": "nearest O at 0.986 and 1.79 Å; its O has Ga at 1.94 Å (4 O), Zn at 2.03 Å (4 O), Zn at 2.28 Å (5 O)", "C_Q_MHz": {"r²SCAN": 0.227, "LAK": 0.226, "HSE06": 0.228}, "η": {"r²SCAN": 0.04, "LAK": 0.04, "HSE06": 0.04}}, {"nucleus": "¹⁷O of atom 109", "is": "a hydroxyl's O", "neighbours_(and_how_many_O_each_metal_has)": "Ga at 1.94 Å (4 O), Zn at 2.03 Å (4 O), Zn at 2.28 Å (5 O); H at 0.986 Å", "from_the_defect_Å": 0.99, "in_the_perfect_film": "Ga at 1.87 Å (4 O), Zn at 1.97 Å (4 O), Zn at 2.02 Å (4 O), Zn at 2.20 Å (5 O)", "moved_from_there_Å": 0.14, "in_the_perfect_film_in_r²SCAN": {"C_Q_MHz": -2.6, "η": 0.78}, "C_Q_MHz": {"r²SCAN": -5.2, "LAK": -5.41, "HSE06": -5.25}, "η": {"r²SCAN": 0.47, "LAK": 0.43, "HSE06": 0.49}}, {"nucleus": "¹¹⁵In of atom 16", "is": "a metal with a share of the trapped electrons", "neighbours": "O at 2.08, 2.22, 2.26, 2.45 and 2.46 Å; nearest metal Zn at 2.58 Å", "from_the_defect_Å": 4.91, "in_the_perfect_film": "O at 2.06, 2.07, 2.10, 2.23 and 2.24 Å; nearest metal Ga at 3.01 Å", "moved_from_there_Å": 0.17, "s_electrons_gained_in_r²SCAN": 0.14, "in_the_perfect_film_in_r²SCAN": {"C_Q_MHz": -272, "η": 0.26}, "C_Q_MHz": {"r²SCAN": -415, "LAK": -428, "HSE06": -449}, "η": {"r²SCAN": 0.82, "LAK": 0.78, "HSE06": 0.78}}, {"nucleus": "⁶⁷Zn of atom 36", "is": "a metal with a share of the trapped electrons", "neighbours": "O at 2.00, 2.02 and 2.03 Å; nearest metal In at 2.58 Å", "from_the_defect_Å": 2.36, "in_the_perfect_film": "O at 1.94, 1.98, 1.99 and 2.02 Å; nearest metal Zn at 2.96 Å", "moved_from_there_Å": 1.01, "s_electrons_gained_in_r²SCAN": 0.1, "in_the_perfect_film_in_r²SCAN": {"C_Q_MHz": -7.2, "η": 0.41}, "C_Q_MHz": {"r²SCAN": 30.6, "LAK": 31.4, "HSE06": 31.8}, "η": {"r²SCAN": 0.1, "LAK": 0.07, "HSE06": 0.07}}], "other_atoms_within_4_Å": {"columns": "the atom (and its neighbours), its distance from the defect in Å, C_Q in MHz in the perfect film in r²SCAN, the same here in r²SCAN, LAK and HSE06, and η here in r²SCAN", "rows": ["O 89 (GaZn2) 1.79 4.57 3.23 3.01 3.44 0.61", "Ga 30 (4 O) 2.42 16.9 24.6 24.6 25.3 0.85", "Zn 47 (5 O) 2.44 -13.1 -9.7 -10.0 -10.0 0.87", "Zn 55 (4 O) 2.68 -9.8 -12.9 -13.1 -13.6 0.43", "O 151 (In2GaZn) 2.81 3.06 3.48 3.27 3.61 0.07", "O 122 (InGaZn) 2.84 5.74 5.11 4.67 5.35 0.53", "O 76 (Zn4) 2.97 3.52 2.68 2.55 2.59 0.23", "Ga 35 (4 O) 3.07 -13.5 12.1 12.2 12.7 0.77", "O 102 (In2Zn2) 3.16 1.56 1.48 1.38 1.59 0.41", "Zn 50 (4 O) 3.24 13.4 -16.4 -16.9 -17.8 0.94", "O 157 (Ga2Zn) 3.25 4.74 4.52 4.24 4.68 0.57", "Zn 70 (4 O) 3.25 26.3 24.9 25.5 25.3 0.34", "O 114 (InGa2) 3.27 4.52 4.70 4.39 4.89 0.57", "Ga 29 (4 O) 3.29 5.2 7.4 7.5 7.9 0.92", "O 91 (InZn2) 3.71 5.05 5.26 5.00 5.45 0.58", "O 136 (In2Zn2) 3.83 -2.83 2.60 2.46 -2.72 0.98", "O 127 (In2Zn2) 3.86 2.17 2.64 2.43 2.78 0.19", "O 82 (In3Ga) 3.93 2.11 -1.91 -1.86 -1.98 0.69"]}, "run_times": ["r²SCAN ground state, with core levels and field gradients, in VASP, 2 runs (162 to 163 atoms): 565 to 672 s each on 16 vCPUs (AMD EPYC, Intel Xeon).", "LAK ground state, with core levels and field gradients, in VASP (163 atoms): 1,037 s on 16 vCPUs (AMD EPYC).", "HSE06 ground state, with core levels and field gradients, in VASP (163 atoms): 4,090 s on 16 vCPUs (AMD EPYC)."]}